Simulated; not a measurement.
{"formula": "CePu4O10", "space_group": "I4/mmm", "property": "refractive index and optical absorption", "method": {"name": "r²SCAN by independent particles, moved to HSE06's gap, without excitons, local fields, phonons or spin–orbit coupling", "program": "dft", "known_error": "We have no test on magnets, and in our tests on 54 other crystals with direct gaps over 1.2 eV, it missed the refractive index measured below the gap by 3% on average."}, "notes": ["Spin–orbit coupling, which is left out, splits a partly filled f shell, and may change the gap and this spectrum markedly.", "The onsets share the error of HSE06's gap. We have no test on such magnets, and in our tests on four magnetic dioxides of actinides HSE06 missed the measured gap by 0.3 eV on average.", "Coordinates of k are in the reciprocal axes of the conventional cell.", "The remaining notes are on the crystal's structure and ground state.", "A partly filled 5f shell has several states in r²SCAN, and a calculation can end in one that is up to 0.1 eV per atom above the lowest, with another gap and another ranking of the magnetic orders.", "r²SCAN puts the filled 5f levels of plutonium too high and the empty ones too low, so the real gap may be much wider than r²SCAN's, as it was by 1.5 to 2 eV in our tests of three dioxides.", "r²SCAN can choose the wrong magnetic order, or give one to a crystal that really has none."], "caution": "Some of these results are doubtful; see the notes after them.", "structure": {"cell": {"a": 3.818, "c": 27.15}, "sites": [["Ce", "2a", 0, 0, 0], ["Pu", "4e", 0, 0, 0.1998], ["Pu", "4e", 0, 0, 0.4], ["O", "4d", 0, 0.5, 0.25], ["O", "8g", 0, 0.5, 0.0506], ["O", "8g", 0, 0.5, 0.1499]], "relaxed_in": "r²SCAN", "starting_structure": "a guess, made by putting other elements into another crystal's structure, and relaxing or resizing it with learned potentials"}, "values": {"refractive_index_at_long_wavelengths": 2.33, "electronic_permittivity": 5.45, "refractive_index_at_589_nm": 2.45, "birefringence_at_long_wavelengths": 0.05, "birefringence_at_589_nm": 0.065, "abbe_number": 12, "onset_of_direct_absorption_at_1_per_μm_eV": 2.91, "onset_above_band_gap_eV": 0.28, "onset_of_direct_absorption_at_10_per_μm_eV": 3.2, "direct_absorption_at_589_nm_per_μm": 0, "efficiency_of_an_ideal_solar_cell_0.5_μm_thick_by_direct_absorption_percent": 5.5}, "ground_state": {"method": "r²SCAN", "program": "dft", "energy_above_hull_meV_per_atom": 9, "magnetic_order": "antiferromagnetic", "kind_of_order_is_decided_in_this_method": false}, "notes_on_the_results": {"notes": ["Every transition is moved up by 1.80 eV, which makes the least direct gap 2.80 eV, as in HSE06. The band gap in HSE06 is 2.62 eV, and without phonons nothing is absorbed between the two.", "The transition across r²SCAN's least direct gap, at a point near k = (0.38, 0, 0), is forbidden or nearly so: its Kane energy 2|p|²/m is under 0.01 eV. No transition at that point up to 3.0 eV higher has a mean Kane energy of 1 eV.", "Some polarisation reaches 1 per μm at 2.88 eV, and at 2.97 eV all of them do, a spread of 0.09 eV. By axis, it is first reached at 2.88 eV across c and 2.97 eV along c.", "Up to 10 eV, the mean ε₂, smoothed by 0.1 eV, has peaks of 2.9 at 3.5 eV, 4.3 at 5.0 eV and 5.4 at 7.8 eV.", "Sunlight (AM1.5G) offers 4.8 mA/cm² above the band gap of 2.62 eV, of which a film 500 nm thick on a mirror, with no reflection at its front, absorbs 2.6 by direct transitions. With only the radiative loss of a perfect absorber with that gap, a film's efficiency would be 5.5%. That is as uncertain as the absorption near the edge.", "The shift exceeds the gap that it corrects, so the strength of the absorption near the edge is uncertain. Where that absorption is strong, the index is uncertain too, even at long wavelengths. In a magnet one shift for all transitions is crude, and those within an ion's own shell, which colour many such crystals, are missing. Its magnetic order, with its orbitals, has less symmetry than the given structure, and so adds to any difference between polarisations. Domains, or warmth, would average that part out. With Pu, spin–orbit coupling could lower the edge by anything from almost nothing to about 1.2 eV, and no value from this spectrum is corrected for that. If p, d or f levels of Pu form a band edge, spin–orbit coupling mixes them, which can brighten a weak or forbidden transition, though not one that parity forbids, and can shrink the spread between polarisations. r²SCAN misplaces the f levels of Ce and Pu, so the transitions from or to them are unreliable.", "The order of its spins splits polarisations that the given structure makes alike, so the spread of the onsets is unsure, and the birefringence may owe something to that order.", "The remaining notes are on the crystal's structure and ground state.", "The ground state's moments on plutonium are the spins alone, without the orbital moments that spin–orbit coupling brings. The real moments on plutonium, and their order, may be quite different, or they may vanish.", "The magnetic order is undecided, since the states that were compared may fill their orbitals differently.", "A distortion to a lower symmetry strains the crystal by up to 0.3% and shifts atoms by up to 0.05 Å, which is averaged out in the structure that is given."]}, "run_times": {"this_property": ["HSE06 single point with band energies, 2 runs (15 atoms, 49 k-points, bands at 8 k-points, spin-polarised): 25 to 28 min each on 16 vCPUs (AMD EPYC).", "PBEsol+U single point, with its SCF unconverged (15 atoms, 20 k-points, spin-polarised): 3.2 min on 4 vCPUs (Intel Xeon).", "PBEsol+U single point, 2 runs (15 atoms, 20 k-points, spin-polarised): 60 s to 8.4 min each on 4 vCPUs (Intel Xeon).", "PBEsol+U search for the lowest filling of the orbitals (15 atoms, 20 k-points, spin-polarised, light settings): 5.3 min on 4 vCPUs (Intel Xeon).", "r²SCAN single point with independent-particle optics, 2 runs (15 atoms, 200 k-points, spin-polarised): 11 min (1 k-point for the optics, 80 empty bands) and 20 min (104 empty bands, k·p interpolation between the k-points) on 16 vCPUs.", "Together these used 24 vCPU-hours."]}}